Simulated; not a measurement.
{"material": "amorphous SiO₂/largely crystalline HfO₂ with an oxide layer of 75% Be and 25% Li", "family": "dipole layers between amorphous silica and largely crystalline hafnia", "design": {"dopant": "Li", "codopant": "Be", "share": 75}, "added_cations_1e14_per_cm2": {"Be": 5.44, "Li": 1.81}, "method": "Learned potentials made this structure. NEP89 quenched the two films, and PET-MAD relaxed them, and then, with every mass set to 25 u, melted the middle of the stack at 5000 K, held it at 3200 K for 4.5 ps, cooled it to 1400 K in 9 ps and then to 100 K, and relaxed it. r²SCAN at 500 eV (PAW, Γ point, dipole correction) then relaxed it for up to 12 steps, towards 0.12 eV/Å. Atoms tagged 0 stayed where the potentials put them, and those tagged 2 moved as one body. The undoped stacks' and crystalline oxides' values were calculated beforehand in the DFT code, with the same PAW files. A threshold shift is the vacuum step of a blank, which is the same stack with a layer of HfO₂, less this stack's.", "check_against_measurements": "This method missed its check: for six elements, differences between mean shifts were 0.32 V off, where 0.25 was allowed and predicting no change gives 0.44. That supports a large change's direction, and not its size. The other quantities are unchecked. No measured shift was compared for Be. No measured shift was compared for Li.", "limits": "There is no silicon channel, gate metal or fixed charge, and the layer was put at the interface by hand. The potentials have no explicit long-range electrostatics. PET-MAD's energies favour large dipoles more than r²SCAN's do, so it probably exaggerates differences between layers. The slab's free faces can set its gap. The melt's height is fixed by an assumed volume for each oxide, which the added thickness mostly repeats.", "note": "This is one small glass. Its step scatters from glass to glass by 0.6 to 1.2 V, depending on the layer, so only the mean of many is a prediction. A state's shares are as the DFT code divides it among the atoms, and another division would give other shares.", "zero_of_the_shifts": "The blank only adds HfO₂ to HfO₂, which should shift nothing, yet its vacuum step lies 0.26 ± 0.05 V from that of the stack with no layer, for an unknown cause. So the zero of these shifts is unsure by about that much, and those from the blank were mostly more negative than the measured ones. This layer's mean shift is negative from the blank and positive from the stack with no layer, so the calculation doesn't show which way it moves a threshold.", "threshold_shift_of_all_cells_V": {"mean": -0.21, "standard_error": 0.079, "cells": 128, "mean_from_the_stack_with_no_layer": 0.055}, "r2SCAN": {"vacuum_step_hafnia_less_silica_eV": -2.279, "slab_gap_eV": 3.991, "highest_filled_state_shares": {"O": 0.94, "Si": 0.04, "Hf": 0.0, "Li": 0.0, "Be": 0.02}, "lowest_empty_state_shares": {"O": 0.39, "Si": 0.0, "Hf": 0.61, "Li": 0.0, "Be": 0.0}, "threshold_shift_V": 1.531, "largest_force_left_eV_per_angstrom": 0.133, "dopants": {"Be": {"effective_coordination_number": 3.34, "oxygen_bond_angstrom": 1.596, "share_of_its_oxygens_on_Si": 0.67, "share_of_its_oxygens_on_Hf": 0.56}, "Li": {"effective_coordination_number": 2.56, "oxygen_bond_angstrom": 1.999, "share_of_its_oxygens_on_Si": 0.5, "share_of_its_oxygens_on_Hf": 0.5}}, "Si_O_Si_bridges": 40, "oxygens_on_one_Si": 16, "O_O_bonds": 0}, "structure_from_the_learned_potentials": {"cell_angstrom": [10.5, 10.5, 27.0], "elements": "O Si Si O Si Si O O O O O O O O Si Si O Si O O Si O Si O O O O O O O O O Si Si Si Si O Si O O O O O O O O O Si Si Si O O Si O Si Si Si O O Si O Si O O O O O O O O Si O O O O Hf O Hf Hf O O Hf O O Hf O O O O O O O O O Hf O O O O Hf Hf O Hf Hf Hf O O Hf O Hf O O Hf Hf Hf O Hf O Hf Hf O Hf O O O O O O O O O O O O Hf O O Hf O O Hf Hf O O Li O O Be O Be Be Li O Be O Be O Be O", "tags": "001111010100100111101010100001111000001110011111100001000101111000001001212112212111211222221112121212211222212222211212111111122121111222211212111111111111111", "positions_angstrom": [[3.792, 8.636, 7.579], [7.759, 6.128, 5.846], [9.889, 1.264, 9.405], [5.694, 9.276, 12.429], [0.127, 8.713, 8.891], [2.037, 9.418, 11.124], [2.529, 9.743, 5.65], [4.282, 5.229, 9.826], [0.84, 8.974, 7.453], [9.66, 7.445, 8.787], [9.82, 1.981, 7.982], [0.315, 0.647, 5.962], [1.261, 8.441, 10.047], [5.934, 2.507, 5.556], [5.158, 8.145, 8.32], [7.686, 0.68, 11.115], [0.571, 1.826, 10.336], [3.133, 1.189, 9.026], [4.031, 4.018, 13.886], [5.305, 6.587, 7.938], [3.342, 2.741, 13.097], [7.894, 6.068, 7.457], [8.888, 3.89, 14.631], [7.062, 10.428, 5.51], [6.042, 2.74, 9.984], [6.581, 5.103, 5.398], [7.075, 1.338, 7.708], [5.059, 8.904, 5.273], [7.426, 7.683, 5.437], [5.131, 8.375, 9.902], [3.243, 8.452, 11.712], [8.572, 1.691, 10.224], [5.889, 2.82, 11.592], [0.003, 4.905, 5.985], [1.467, 10.311, 6.735], [2.9, 5.617, 5.779], [6.392, 8.9, 7.578], [5.436, 4.038, 5.863], [7.997, 2.533, 14.654], [7.86, 5.098, 14.353], [2.056, 2.934, 12.168], [0.161, 3.307, 5.832], [8.515, 2.015, 5.659], [6.016, 4.411, 11.978], [0.984, 9.77, 12.323], [2.1, 5.583, 13.162], [2.847, 2.676, 9.625], [0.493, 5.655, 13.394], [6.089, 1.43, 8.983], [7.073, 1.446, 6.089], [10.377, 5.223, 7.584], [4.625, 1.343, 8.287], [3.629, 8.592, 5.943], [8.926, 5.16, 9.831], [6.535, 8.962, 5.939], [9.963, 1.967, 6.362], [4.356, 5.309, 8.203], [0.989, 4.512, 10.41], [9.2, 5.596, 5.264], [1.595, 3.052, 10.603], [2.839, 0.092, 10.24], [4.858, 8.301, 11.499], [9.929, 10.147, 9.253], [1.372, 5.433, 5.311], [4.016, 4.548, 5.192], [2.956, 5.472, 7.405], [5.168, 4.098, 7.479], [2.117, 0.875, 7.809], [2.824, 1.868, 14.404], [3.246, 7.139, 5.371], [9.157, 5.873, 8.437], [8.617, 10.109, 11.829], [4.231, 7.423, 21.808], [4.505, 2.18, 12.128], [0.733, 10.237, 21.763], [5.961, 10.499, 17.647], [4.223, 9.022, 18.133], [0.733, 3.617, 20.273], [4.233, 8.869, 20.286], [10.306, 6.106, 12.024], [5.985, 5.032, 19.791], [2.464, 4.844, 17.728], [9.735, 3.764, 16.072], [5.706, 1.668, 14.828], [4.232, 3.616, 20.275], [6.963, 1.528, 17.122], [0.715, 9.076, 18.052], [5.985, 10.282, 19.801], [0.732, 4.983, 21.748], [7.73, 10.236, 21.762], [7.735, 4.984, 21.748], [2.483, 5.031, 19.792], [10.421, 1.242, 14.196], [7.048, 7.714, 14.092], [2.445, 10.14, 17.629], [7.73, 2.179, 21.804], [10.289, 4.135, 13.756], [7.73, 7.424, 21.807], [5.823, 9.204, 16.052], [5.982, 6.279, 21.378], [6.178, 5.968, 13.725], [4.231, 2.177, 21.806], [0.733, 8.871, 20.288], [9.786, 10.08, 13.493], [0.961, 2.367, 15.431], [2.483, 2.502, 19.991], [9.483, 7.756, 19.996], [7.732, 8.87, 20.287], [9.481, 10.283, 19.806], [5.894, 5.035, 17.649], [5.982, 7.756, 19.995], [2.482, 10.283, 19.804], [9.482, 6.278, 21.378], [9.481, 1.035, 21.387], [2.482, 6.278, 21.378], [1.008, 6.196, 17.403], [9.635, 5.056, 17.682], [0.732, 2.179, 21.803], [7.741, 8.232, 16.098], [5.982, 1.032, 21.385], [6.36, 6.725, 16.601], [0.51, 7.789, 16.279], [4.251, 3.718, 18.11], [9.624, 9.016, 15.335], [1.281, 1.064, 16.8], [5.908, 3.813, 16.089], [7.682, 9.235, 17.913], [9.482, 2.504, 19.992], [4.236, 10.235, 21.76], [7.765, 4.352, 18.11], [4.234, 4.982, 21.748], [4.007, 6.207, 17.523], [0.714, 3.812, 18.225], [9.113, 6.91, 16.911], [4.412, 7.756, 16.342], [9.483, 5.031, 19.791], [5.981, 2.503, 19.992], [7.731, 3.618, 20.274], [2.483, 7.757, 19.996], [4.079, 0.955, 17.153], [4.278, 2.552, 15.909], [2.482, 1.034, 21.386], [4.386, 6.457, 14.633], [0.732, 7.423, 21.807], [9.505, 10.204, 17.97], [7.647, 10.311, 14.143], [5.325, 6.728, 11.91], [7.036, 1.299, 13.984], [0.347, 6.65, 14.659], [5.209, 5.422, 11.001], [3.347, 5.41, 13.99], [1.878, 6.124, 11.162], [6.996, 1.739, 12.26], [6.756, 9.192, 13.502], [2.502, 8.618, 16.145], [6.849, 2.424, 15.835], [2.453, 3.73, 16.064], [10.114, 5.19, 10.784], [6.5, 0.258, 10.069]]}, "structure_after_r2SCAN": {"cell_angstrom": [10.5, 10.5, 27.0], "elements": "O Si Si O Si Si O O O O O O O O Si Si O Si O O Si O Si O O O O O O O O O Si Si Si Si O Si O O O O O O O O O Si Si Si O O Si O Si Si Si O O Si O Si O O O O O O O O Si O O O O Hf O Hf Hf O O Hf O O Hf O O O O O O O O O Hf O O O O Hf Hf O Hf Hf Hf O O Hf O Hf O O Hf Hf Hf O Hf O Hf Hf O Hf O O O O O O O O O O O O Hf O O Hf O O Hf Hf O O Li O O Be O Be Be Li O Be O Be O Be O", "tags": "001111010100100111101010100001111000001110011111100001000101111000001001212112212111211222221112121212211222212222211212111111122121111222211212111111111111111", "positions_angstrom": [[3.792, 8.636, 7.579], [7.759, 6.128, 5.846], [9.906, 1.217, 9.381], [5.735, 9.384, 12.319], [0.172, 8.676, 8.892], [2.116, 9.418, 11.038], [2.529, 9.743, 5.65], [4.251, 5.263, 9.84], [0.84, 8.974, 7.453], [9.687, 7.425, 8.814], [9.82, 1.981, 7.982], [0.315, 0.647, 5.962], [1.372, 8.406, 9.978], [5.934, 2.507, 5.556], [5.158, 8.145, 8.32], [7.584, 0.593, 11.038], [0.572, 1.826, 10.292], [3.142, 1.212, 8.996], [4.029, 4.092, 13.633], [5.305, 6.587, 7.938], [3.376, 2.789, 12.885], [7.894, 6.068, 7.457], [9.02, 3.996, 14.296], [7.062, 10.428, 5.51], [6.152, 2.782, 9.894], [6.581, 5.103, 5.398], [7.075, 1.338, 7.708], [5.059, 8.904, 5.273], [7.426, 7.683, 5.437], [5.118, 8.385, 9.885], [3.289, 8.506, 11.724], [8.607, 1.545, 10.263], [5.944, 2.87, 11.494], [0.003, 4.905, 5.985], [1.467, 10.311, 6.735], [2.9, 5.617, 5.779], [6.392, 8.9, 7.578], [5.436, 4.038, 5.863], [8.065, 2.685, 14.365], [8.08, 5.26, 14.066], [2.045, 2.958, 12.039], [0.161, 3.307, 5.832], [8.515, 2.015, 5.659], [6.09, 4.435, 11.904], [1.007, 9.837, 12.159], [2.203, 5.688, 12.749], [2.826, 2.715, 9.524], [0.622, 5.769, 13.096], [6.077, 1.459, 8.942], [7.073, 1.446, 6.089], [10.377, 5.223, 7.584], [4.625, 1.343, 8.287], [3.629, 8.592, 5.943], [8.9, 5.129, 9.805], [6.535, 8.962, 5.939], [9.963, 1.967, 6.362], [4.356, 5.309, 8.203], [0.968, 4.538, 10.288], [9.2, 5.596, 5.264], [1.567, 3.082, 10.488], [2.893, 0.119, 10.205], [4.896, 8.335, 11.484], [9.977, 10.102, 9.29], [1.372, 5.433, 5.311], [4.016, 4.548, 5.192], [2.956, 5.472, 7.405], [5.168, 4.098, 7.479], [2.117, 0.875, 7.809], [2.905, 1.937, 14.219], [3.246, 7.139, 5.371], [9.157, 5.873, 8.437], [8.34, 9.901, 11.814], [4.297, 7.648, 21.372], [4.522, 2.221, 11.91], [0.8, 10.462, 21.327], [6.003, 10.737, 17.23], [4.282, 9.249, 17.73], [0.799, 3.842, 19.837], [4.3, 9.094, 19.85], [10.311, 6.27, 11.827], [6.051, 5.257, 19.356], [2.528, 5.114, 17.317], [9.834, 3.9, 15.747], [5.765, 1.844, 14.592], [4.298, 3.842, 19.839], [6.917, 1.876, 16.838], [0.79, 9.275, 17.67], [6.051, 10.507, 19.366], [0.798, 5.208, 21.312], [7.797, 10.462, 21.326], [7.801, 5.209, 21.312], [2.549, 5.256, 19.356], [10.46, 1.441, 13.893], [7.303, 7.85, 13.702], [2.506, 10.362, 17.229], [7.796, 2.404, 21.368], [10.439, 4.22, 13.443], [7.796, 7.649, 21.371], [5.848, 9.385, 15.678], [6.048, 6.504, 20.942], [6.325, 6.118, 13.736], [4.297, 2.402, 21.37], [0.799, 9.096, 19.852], [9.872, 10.248, 13.258], [1.028, 2.556, 15.128], [2.55, 2.728, 19.555], [9.549, 7.981, 19.56], [7.799, 9.095, 19.851], [9.548, 10.508, 19.37], [5.97, 5.296, 17.202], [6.048, 7.981, 19.559], [2.548, 10.508, 19.368], [9.548, 6.503, 20.942], [9.547, 1.261, 20.951], [2.548, 6.504, 20.942], [1.068, 6.459, 17.159], [9.699, 5.3, 17.259], [0.799, 2.404, 21.367], [7.821, 8.548, 15.63], [6.048, 1.257, 20.949], [6.435, 6.863, 15.934], [0.612, 7.967, 15.937], [4.348, 3.947, 17.636], [9.807, 9.22, 14.99], [1.249, 1.259, 16.517], [5.983, 4.154, 15.576], [7.742, 9.504, 17.481], [9.548, 2.729, 19.557], [4.303, 10.46, 21.324], [7.824, 4.617, 17.671], [4.3, 5.208, 21.312], [4.129, 6.472, 17.194], [0.802, 4.048, 17.806], [9.171, 7.15, 16.494], [4.424, 7.982, 15.921], [9.55, 5.256, 19.355], [6.047, 2.729, 19.556], [7.797, 3.843, 19.838], [2.549, 7.982, 19.56], [4.097, 1.183, 16.826], [4.343, 2.807, 15.615], [2.549, 1.259, 20.95], [4.331, 6.596, 14.366], [0.799, 7.648, 21.371], [9.657, 10.473, 17.524], [7.734, 10.395, 14.101], [5.371, 6.772, 11.886], [7.077, 1.361, 13.829], [0.565, 6.691, 14.426], [5.246, 5.465, 10.994], [3.413, 5.531, 13.638], [2.145, 6.042, 10.768], [6.984, 1.71, 12.16], [7.096, 9.311, 13.016], [2.555, 8.853, 15.744], [6.893, 2.699, 15.499], [2.483, 3.965, 15.695], [10.128, 5.26, 10.689], [6.42, 0.245, 9.984]]}, "run_times": ["melt and quench of 2 cells with the learned potential PET-MAD, 64 runs (159 atoms): 2,230 to 5,603 s each on 4 vCPUs (AMD EPYC, Intel Xeon).", "r²SCAN relaxation, 128 runs (159 atoms): 107 to 1,411 s each on 16 vCPUs (AMD EPYC, Intel Xeon).", "HSE06 single point, 4 runs (159 atoms): 487 to 757 s each on 16 vCPUs (AMD EPYC, Intel Xeon)."]}